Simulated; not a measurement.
{"property": "energy of a planar fault", "host": "BAs", "host_structure": "zinc-blende", "fault": "intrinsic stacking fault on (1 1 1)", "condition": "−3% of normal strain", "series": ["The intrinsic stacking fault on (1 1 1) in zinc-blende BAs, by normal strain"], "definition": "The energy is the excess over the perfect crystal, for each unit of the fault's area. The strain lies along the normal, with the plane's lattice held. Every functional's energy is at r²SCAN's constant normal stress, and counts the work done against that, which is most of the strain's effect, so their agreement on it says little.", "method": "r²SCAN, with plane waves and PAW, in a periodic cell of 34 atoms with no vacuum, and one fault in its 46 Å. The stacking defines the structure, so none was searched for. The atoms and the cell relaxed along the normal, keeping the threefold symmetry. The plane waves faded out smoothly about a cutoff of 390 eV, with Gaussian smearing of 0.01 eV, and energies are taken to zero width. It was relaxed on 8×8×1 k-points, and its energy is on 14×14×1. The DFT code's search for lower electronic states ran on each final structure, and included magnetic ones. HSE06, PBEsol and LDA repeated it as single points on r²SCAN's structures, at 300, 300 and 300 eV. The structures were scaled by 0.997 for PBEsol and 0.989 for LDA, which brings the pure host to that functional's own volume. HSE06 took the coarser mesh, and its energies add r²SCAN's change from that to the finer one. TASK gave band edges alone. There is no spin–orbit coupling, and no vibration or temperature. Neighbours are listed out to 2.53 Å, or to 1.22 times the nearest one's distance if that is more.", "known_errors": "Against measured intrinsic, I2 and single Shockley faults in 20 semiconductors, the median error was 10% (6 mJ/m²) in r²SCAN, 11% in HSE06, 18% in PBEsol and 29% in LDA. r²SCAN missed by a factor of 1.7 to 4.6 in ZnO, where it was low, and in GaN, InN, BeO, ZnS and ZnSe, where it was high. Other stackings' energies weren't checked. Cells half as long again moved 14 faults' energies by 1.2 mJ/m² (0.5%) on average, and at most by 9 (2.5%). The effect of strain or of carriers hasn't been checked against measurements.", "fault_energy_mJ_per_m2": {"r2SCAN": 119, "HSE06": 111, "PBEsol": 86.2, "LDA": 87.4}, "agreement": "The methods agree on the sign. They span 32.8, or 33% of their mean size.", "band_edges": {"about": "These are one-electron levels of the repeated cell, with no exciton. Each shift is from the perfect crystal's edge, aligned by the atoms' potentials midway between faults, and a narrowing over the gap means that the bands overlap. r²SCAN looked for the edges at the crystal's valleys and along lines of the plane's zone, and the other functionals took its best k-points, which are in the cell's first two reciprocal vectors. A share is a level's within 4 Å of a fault's middle, where 18% of the atoms lie. A level that the fault binds weakly or repels depends on the faults' spacing, and on the field that their steps of potential leave between them. A shift away from the gap comes from the repetition, and a lone fault has none. Against 12 measured falls of an exciton's energy at stacking faults, HSE06's narrowing had a median error of 23% (0.03 eV). It was within 15% for six of seven faults in 4H-SiC and 78% too large for the (4,1) fault, and 31 to 52% too small in GaN, ZnO and GaAs. Other boundaries' levels weren't checked. Cells half as long again moved five narrowings by 0.02 eV (14%) on average, and more than doubled 3C-SiC's, which is polar.", "HSE06": {"perfect_gap_eV": 1.592, "narrowing_eV": -0.032, "last_filled_level": {"shift_eV": -0.02, "share_near_a_fault": 0.15, "k_in_the_plane": [0.0, 0.0]}, "first_empty_level": {"shift_eV": 0.012, "share_near_a_fault": 0.16, "k_in_the_plane": [0.4, 0.0]}}, "r2SCAN": {"perfect_gap_eV": 1.134, "narrowing_eV": -0.029, "last_filled_level": {"shift_eV": -0.021, "share_near_a_fault": 0.15, "k_in_the_plane": [0.0, 0.0]}, "first_empty_level": {"shift_eV": 0.009, "share_near_a_fault": 0.18, "k_in_the_plane": [0.4, 0.0]}}, "TASK": {"perfect_gap_eV": 1.317, "narrowing_eV": -0.037, "last_filled_level": {"shift_eV": -0.022, "share_near_a_fault": 0.15, "k_in_the_plane": [0.0, 0.0]}, "first_empty_level": {"shift_eV": 0.015, "share_near_a_fault": 0.15, "k_in_the_plane": [0.4, 0.0]}}, "agreement_on_the_narrowing": "The methods agree on the sign. They span 0.008, or 24% of their mean size."}, "rise_in_an_electron's_potential_energy_across_the_fault_towards_the_cation_face_eV": {"r2SCAN": -0.083, "HSE06": -0.09, "PBEsol": -0.084, "LDA": -0.084}, "at_the_fault_r2SCAN": {"energy_for_each_cell_of_the_plane_meV": 73.7, "area_of_that_cell_ang2": 9.91, "on_the_coarser_mesh_mJ_per_m2": 120, "expansion_along_the_normal_ang": 0.06, "layers_by_cubic_or_hexagonal_stacking": "cccccccchhccccccc", "nearest_inequivalent_atoms": [{"element": "B", "height_ang": -5.06, "stacking": "cubic", "neighbours_ang": "1 As at 2.025, 3 As at 2.060", "bader_charge_e": 0.22}, {"element": "As", "height_ang": -3.04, "stacking": "cubic", "neighbours_ang": "1 B at 2.025, 3 B at 2.061", "bader_charge_e": -0.21}, {"element": "B", "height_ang": -2.38, "stacking": "hexagonal", "neighbours_ang": "1 As at 2.047, 3 As at 2.061", "bader_charge_e": 0.21}, {"element": "As", "height_ang": -0.33, "stacking": "hexagonal", "neighbours_ang": "1 B at 2.047, 3 B at 2.064", "bader_charge_e": -0.22}, {"element": "B", "height_ang": 0.33, "stacking": "hexagonal", "neighbours_ang": "1 As at 2.045, 3 As at 2.064", "bader_charge_e": 0.21}, {"element": "As", "height_ang": 2.38, "stacking": "hexagonal", "neighbours_ang": "1 B at 2.045, 3 B at 2.062", "bader_charge_e": -0.22}, {"element": "B", "height_ang": 3.04, "stacking": "cubic", "neighbours_ang": "1 As at 2.023, 3 As at 2.062", "bader_charge_e": 0.22}, {"element": "As", "height_ang": 5.06, "stacking": "cubic", "neighbours_ang": "1 B at 2.023, 3 B at 2.060", "bader_charge_e": -0.22}]}, "perfect_crystal_r2SCAN": {"space_group": "F-43m (216)", "unstrained_cell_to_which_the_indices_refer": {"a_ang": 4.785, "b_ang": 4.785, "c_ang": 4.785, "alpha": 90.0, "beta": 90.0, "gamma": 90.0}, "bulk_modulus_at_fixed_shape_and_sites_GPa": 141, "unstrained_gap_eV": 1.38, "stress_xx_yy_zz_GPa_tension_positive": [-1.3, -1.3, -11.4], "atoms": [{"element": "As", "neighbours_ang": "1 B at 2.026, 3 B at 2.060", "bader_charge_e": -0.22}, {"element": "B", "neighbours_ang": "1 As at 2.026, 3 As at 2.060", "bader_charge_e": 0.22}]}, "structure_r2SCAN": {"space_group": "P3m1 (156)", "cell_ang": [[3.383, 0.0, 0.0], [1.692, 2.93, 0.0], [0.0, 0.0, 45.612]], "atoms_ang": ["B 0.000 0.000 -0.028", "As 0.000 0.000 1.998", "B 3.383 1.953 2.651", "As 3.383 1.953 4.677", "B 1.692 0.977 5.331", "As 1.692 0.977 7.357", "B 0.000 0.000 8.010", "As 0.000 0.000 10.036", "B 3.383 1.953 10.690", "As 3.383 1.953 12.716", "B 1.692 0.977 13.369", "As 1.692 0.977 15.395", "B 0.000 0.000 16.048", "As 0.000 0.000 18.074", "B 3.383 1.953 18.728", "As 3.383 1.953 20.752", "B 1.692 0.977 21.411", "As 1.692 0.977 23.458", "B 3.383 1.953 24.124", "As 3.383 1.953 26.169", "B 1.692 0.977 26.831", "As 1.692 0.977 28.854", "B 0.000 0.000 29.507", "As 0.000 0.000 31.533", "B 3.383 1.953 32.186", "As 3.383 1.953 34.212", "B 1.692 0.977 34.866", "As 1.692 0.977 36.892", "B 0.000 0.000 37.545", "As 0.000 0.000 39.571", "B 3.383 1.953 40.225", "As 3.383 1.953 42.251", "B 1.692 0.977 42.904", "As 1.692 0.977 44.930"]}, "run_times": ["r²SCAN relaxation of the perfect crystal, in the DFT code (2 atoms): 7 s on 8 vCPUs (AMD EPYC).", "r²SCAN relaxation of a fault, with single points of it and of the perfect crystal, in the DFT code (34 atoms): 185 s on 16 vCPUs (Intel Xeon 6975P-C).", "HSE06 single points on r²SCAN's structures, in the DFT code (34 atoms): 506 s on 16 vCPUs (Intel Xeon 6975P-C).", "PBEsol search for the perfect crystal's volume, in the DFT code (2 atoms): 7 s on 8 vCPUs (AMD EPYC).", "PBEsol single points on r²SCAN's structures, in the DFT code (34 atoms): 93 s on 16 vCPUs (Intel Xeon 6975P-C).", "LDA search for the perfect crystal's volume, in the DFT code (2 atoms): 5 s on 8 vCPUs (Intel Xeon).", "LDA single points on r²SCAN's structures, in the DFT code (34 atoms): 61 s on 16 vCPUs (Intel Xeon 6975P-C).", "TASK single points on r²SCAN's structures, in the DFT code (34 atoms): 154 s on 16 vCPUs (Intel Xeon 6975P-C)."]}